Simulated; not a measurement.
{"formula": "EuHo2S4", "space_group": "Pnma", "property": "band gap and magnetic moments under pressure", "method": {"name": "r²SCAN, from cells of slightly less and more volume with the shape and atoms relaxed, at 0 K", "program": "our DFT code", "known_error": "In our tests of r²SCAN on nine mostly stiff crystals without moments, the gap's dE/d ln V was on average 1.0 eV from the measured one and its dE/dP 7 meV per GPa, though a soft crystal's error per GPa can be many times that, and those tests say nothing of a magnet's slopes; none of those tests used our PAW files with 4f in the core."}, "notes": ["With 4f held in the core, the band edges are those of the other electrons, and the real crystal may have a 4f level between them.", "The remaining notes are on the crystal's structure and ground state.", "Ho is calculated as trivalent, with its 4f electrons held in the core, so their moment and levels are left out. Its PAW file is pslibrary's, regenerated with an added f projector that was set by agreement with VASP.", "r²SCAN can make the volume of a compound of divalent Eu 5% too small.", "r²SCAN puts europium's filled 4f states too high, so the real gap may be much wider than r²SCAN's.", "r²SCAN can choose the wrong magnetic order, or give one to a crystal that really has none."], "caution": "The crystal's structure or ground state is in some doubt; see the notes after the results.", "values": {"gap_slope_with_pressure_meV_per_GPa": -24.0, "gap_slope_with_log_volume_eV": 1.49, "least_direct_gap_slope_with_log_volume_eV": 1.49, "log_moment_slope_with_log_volume": 0.03, "hydrostatic_bulk_modulus_GPa": 62.2}, "structure": {"cell": {"a": 11.872, "b": 3.946, "c": 14.192}, "sites": [["Eu", "4c", 0.2425, 0.25, 0.1622], ["Ho", "4c", 0.0673, 0.25, 0.3893], ["Ho", "4c", 0.0821, 0.25, 0.8999], ["S", "4c", 0.0877, 0.25, 0.5789], ["S", "4c", 0.2929, 0.25, 0.823], ["S", "4c", 0.3686, 0.25, 0.5287], ["S", "4c", 0.4764, 0.25, 0.2843]], "relaxed_in": "r²SCAN", "starting_structure": "a calculated one from the Materials Project"}, "ground_state": {"method": "r²SCAN", "program": "our DFT code", "energy_above_hull_meV_per_atom": 0, "band_gap_eV": 0.18, "magnetic_order_without_the_4f_moments_of_Ho": "antiferromagnetic", "kind_of_order_is_decided_in_this_method": false}, "notes_on_the_results": {"notes": ["With 1% less and more volume (steps of 0.01 in ln V), and the shape and atoms relaxed, in the same magnetic order, the pressure changes by +0.63 and −0.62 GPa, which is a bulk modulus of 62.2 GPa. Each 1% of volume changes a by 0.50%, b by 0.25% and c by 0.25%.", "The r²SCAN gap changes by −14 meV when squeezed and by +16 meV when stretched, so dE/d ln V is 1.49 eV and dE/dP is −24.0 meV per GPa.", "The gap stays direct, so the least direct gap has nearly the same slope.", "The integral of the spin density's size, which is 1.02 μB per atom, changes by −0.04% when squeezed and by +0.03% when stretched, so d ln m/d ln V is 0.03.", "The remaining notes are on the crystal's structure and ground state.", "The magnetic order is undecided, since the lowest states are too close to rank with confidence."]}, "run_times": {"this_property": ["Our DFT code, r²SCAN relaxation in a fixed cell, 6 runs (28 atoms, 56 k-points, spin-polarised): from 67 s (1 step) to 7.9 min (4 steps) on 16 vCPUs, summing to 17 min.", "Our DFT code, r²SCAN single point with band energies, 3 runs (28 atoms, 56 k-points, bands at 74 k-points, spin-polarised): 64 s to 1.7 min each on 16 vCPUs, summing to 4.2 min.", "Together these used 5.8 vCPU-hours."]}}